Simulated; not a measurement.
{"film": "amorphous In–Ga oxide (In:Ga = 1:5)", "defect": "an oxygen vacancy", "series": "Oxygen vacancies in amorphous In–Ga oxide (In:Ga = 1:5), from site to site", "method": "Plane-wave PAW DFT in our DFT code, at the one k-point (¼, ¼, ¼) and at the film's own fixed lattice. r²SCAN found the structures, with the middle of a smooth cutoff at 330 eV in the searches and then at 540 eV. HSE06, DD-PBE0 and HISS are single points at those structures, at 510 eV. DD-PBE0 has 1/ε∞ = 0.298 of exact exchange, by the film's calculated ε∞, and HISS is a double range-separated hybrid. An even number of electrons was relaxed without spin, and then tested for a lower magnetic state in r²SCAN, but in the hybrids only at saddles with a narrow gap. \"HSE06, relaxed\" is no single point, but has each structure converged again in HSE06. At each charge DFT relaxed starting structures about the site, and for a full shell that stayed there a learned potential proposed more. The lowest form at the site was taken, which needn't be the lowest in the cell. Where hops were searched, it then settled, step by step, into any lower minimum that it reaches with its electrons kept, either over less than 0.2 eV or, if that minimum is no hop away, by a way no higher than its lowest hop. Values are for the settled form unless they say otherwise. A vacancy lies at that O site of the perfect film which is left over when all O are matched to those by the least movement, so it can move while trapped electrons stay on some of the same metals. An ionised one often settles at another site, and its main level then includes that move. Annealing, which wasn't done, would let an ionised one find lower sites and the glass close up further about it, and so raise its levels. A formation energy has the Fermi level at the conduction edge, counts O from ½O₂ and H from ½H₂ at rest, and has Kumagai and Oba's correction for a charge's images. A level (q/q′) is the Fermi level at which those charges tie. Levels are counted from the same method's conduction edge in the perfect cell, with its atoms at rest, so a negative one is in the gap and a positive one in the band. That edge is at Γ, from a 2×2×2 mesh. Electrons that spread over more than a quarter of the atoms are the band's, and give no value. Atoms' shares and charges, lengths and harmonic wavenumbers are r²SCAN's. A free energy adds the ideal gas and three modes for each atom that comes or goes, and no other change in the film's vibrations or edges. To see whether the glass itself had relaxed, each full shell's form was undone, with any missing O put back in the best of up to 25 holes. A form one hop away wasn't, and may include such a gain. It's the end of one of the lowest few hops, and others may end lower. In, Ga and Zn count as bonded to O within 2.65, 2.35 and 2.5 Å, and to H within 2.45, 2.2 and 2.25. A bond to O is broken or made if it passes that by 0.15 Å on both sides. Coordinates are in Å from the O, the vacant site, the H or the middle of two H.", "film's_making": "The film is modelled by 8 cubic, periodic and stoichiometric cells of 180 atoms, with no surface and no hydrogen of their own. A learned potential cooled each from a melt, at 10 K/ps from 1,900 to 700 K, at no pressure. r²SCAN relaxed the cells to zero pressure, though a cube keeps a shear stress of about 1 GPa, and aged them: it put a vacancy (neutral, and +2) or a proton at each O, or a hydride beside each metal atom, relaxed, undid that and relaxed again, and kept any form that was over 0.04 eV lower with no O–O or metal–metal bond. A wider search can still find lower ones. A sputtered or ALD film isn't made so, and its structure may differ.", "known_errors": "At 34 sites r²SCAN's search was repeated with twice the effort and another seed. Of their 60 forms, 49 kept their energy within 0.05 eV. Seven came out lower, by up to 0.4 eV (about 30% of r²SCAN's gap), and four higher, by up to 0.75. Forms in five compositions were relaxed again in cells eight times as large, in r²SCAN at the lower cutoff and with no new search. Some bare vacancies then gave their electrons to the band, and fell by 0.4 to 1.5 eV (30% of r²SCAN's gap or more), so the small cell can hold forms that a film wouldn't. They were all three neutral ones whose filled level lay within 0.3 eV of the conduction edge, three of 13 from there to 0.7, and seven of nine at +1 within 0.6, but none of 13 deeper forms. With electrons kept at the defect, 39 levels moved by 0.05 eV (root mean square; 4% of that gap), and 81 formation energies by 0.06, but 20 others, in which more than five atoms move over 0.5 Å, by 0.18 (15%). At the same structures, 16 r²SCAN levels differed in VASP by 0.04 eV, and 40 formation energies by 0.07 (root mean squares; 3 and 5% of the gap). From each method's conduction edge, 29 levels lay on average 0.57 eV higher in r²SCAN than in the RPA with G₀W₀'s edge, and 0.40 higher in HSE06 (19 and 14% of G₀W₀'s gap). DD-PBE0's and HISS's differed from the RPA's by 2 and 5% of it (root mean squares), though their gaps are 17% wider. Where the ionised vacancy barely stays at its site, how far it settles depends on the search. ", "lab_check": "We found no measured thermodynamic level or formation energy of this defect in an amorphous film, so those and their trends with composition are unchecked. In crystalline ZnO, each method makes the vacancy deep, with no stable +1 charge, as is observed. Its filled level's depth there was 32% (1.0 eV) less than its absorption peak's energy in HSE06, which misses our bar of 0.8 eV, and 9 to 11% less in DD-PBE0 and HISS. With no bar set, 53 neutral vacancies' filled levels in amorphous InGaZnO₄ were compared with the mean optical depths of states in two sorts of transistor, which were put down to vacancies only by comparison with DFT. On average HSE06's were 17 and 31% too shallow, DD-PBE0's 36 and 13% too deep, and HISS's within 15%. HSE06's gap of amorphous InGaZnO₄ is 21% under measured ones, and DD-PBE0's and HISS's are 8 to 9% over.", "cell": {"atoms": "In12 Ga60 O108", "side_Å": 12.98, "film's_density_g/cm³": 5.5}, "site": "cell 8, site 93 (InGa2), an O that was chosen at random, apart from its cell's others", "that_O_in_the_perfect_film": {"its_metals_(and_how_many_O_each_has)": "Ga at 1.82 Å (4 O), Ga at 1.85 Å (4 O), In at 2.13 Å (5 O)", "Bader_charge_e": -1.31, "electron's_potential_energy_over_the_mean_at_O_eV": -0.03, "atoms_within_3.5_Å_xyz": "O 0.00 0.00 0.00; Ga 1.16 -0.85 -1.12; Ga -1.20 1.25 0.62; In -0.95 -1.77 0.69; O -2.29 -0.18 1.27; O 0.70 -2.55 -0.42; O 1.64 1.01 2.43; O 1.85 1.68 -1.84; O 0.81 -0.91 -2.89; O 0.25 -1.97 2.46; O 0.55 3.12 0.21; O -1.99 2.45 -0.54; O 2.99 -0.78 -0.91; O -0.89 2.22 2.19; Ga 0.66 -0.29 3.19; O -2.61 -1.10 -1.66"}, "cell's_gap_eV": {"r²SCAN": 1.92, "HSE06": 3.04, "DD-PBE0": 4.22, "HISS": 4.04, "HSE06, relaxed": 3.08}, "calculated_static_permittivity_in_the_correction": 11.8, "charges": [{"charge": "+2", "starting_structures": "23, of which 22 went to another place or bonding", "has_settled_at_another_O_site": {"its_metals_(and_how_many_O_each_has)": "Ga at 1.91 Å (4 O), Ga at 1.97 Å (5 O), In at 2.16 Å (5 O)", "Bader_charge_e": -1.32, "electron's_potential_energy_over_the_mean_at_O_eV": 0.29}, "from_the_chosen_site_Å": 2.63, "film's_change": {"furthest_move": "O by 2.37 Å", "move_over_0.5_Å": "6 O, 2 Ga and 1 In", "bonds_broken": "1 In–O and 4 Ga–O", "bonds_made": "3 In–O and 3 Ga–O"}, "atoms_within_3.5_Å_xyz": "O -1.58 0.83 -1.19; O 2.03 -0.07 -1.18; Ga -2.13 0.84 0.59; O -0.24 -2.29 0.71; O 1.00 0.18 2.29; Ga 1.79 1.67 -0.72; In 1.46 -2.13 -0.43; O -1.95 -0.50 1.77; O -1.24 2.24 1.39; O 1.41 2.41 0.95; In -0.32 -1.52 2.62; Ga -2.02 -0.70 -2.26; Ga 0.27 1.93 2.47; O 0.57 2.61 -1.80; O -0.35 -1.09 -3.02; Ga 2.80 -0.12 1.88; Ga -1.26 2.47 -2.02", "formation_energy_eV": {"r²SCAN": 3.48, "HSE06": 3.74, "DD-PBE0": 4.81, "HISS": 4.79, "HSE06, relaxed": 3.81}, "of_which_the_images'_correction_in_r²SCAN_eV": 0.36, "formation_energy_at_the_chosen_site,_before_it_settles_eV": {"r²SCAN": 5.66, "HSE06": 5.95, "DD-PBE0": 7.05, "HISS": 7.22, "HSE06, relaxed": 6.01}}, {"charge": "+1", "starting_structures": "3, of which 1 gave electrons to the conduction band", "trapped_electrons": {"of_the_highest_filled_level": "Ga with 3 O has 30% (and gains 0.47 e), Ga with 4 O has 14% (and gains 0.19 e)", "closest_of_those_metals": "Ga–Ga at 3.17 Å, against 3.61 in the perfect film"}, "film's_change": {"furthest_move": "Ga by 0.75 Å", "move_over_0.5_Å": "3 Ga, 2 O and 2 In", "bonds_broken": "2 Ga–O", "bonds_made": "3 In–O and 3 Ga–O"}, "trapped_electrons'_Kohn–Sham_level_eV": {"r²SCAN": -1.4, "HSE06": -2.03, "DD-PBE0": -3.09, "HISS": -2.69, "HSE06, relaxed": -2.03}, "formation_energy_eV": {"r²SCAN": 5.22, "HSE06": 5.44, "DD-PBE0": 6.1, "HISS": 6.46, "HSE06, relaxed": 5.48}, "of_which_the_images'_correction_in_r²SCAN_eV": 0.14}, {"charge": "0", "starting_structures": "26, of which 6 gave electrons to the conduction band", "trapped_electrons": {"of_the_highest_filled_level": "Ga with 3 O has 22% (and gains 0.65 e), Ga with 3 O has 20% (and gains 0.55 e)", "closest_of_those_metals": "Ga–Ga at 2.62 Å, against 3.61 in the perfect film"}, "film's_change": {"furthest_move": "Ga by 0.66 Å", "move_over_0.5_Å": "2 Ga, 2 In and 1 O", "bonds_broken": "4 Ga–O", "bonds_made": "3 In–O and 3 Ga–O"}, "atoms_within_3.5_Å_xyz": "Ga -0.61 1.07 0.42; Ga 0.88 -0.66 -0.88; O -1.87 -0.31 1.03; O 0.61 -2.48 -0.22; In -0.98 -2.19 1.11; O 1.62 0.79 2.32; O -1.78 2.32 -0.47; O 0.77 -0.94 -2.72; O 2.77 -0.74 -0.84; O -0.74 2.01 2.17; O 1.77 1.82 -1.85; O 0.61 3.11 0.22; Ga 0.54 -0.31 3.28; O 0.39 -2.04 2.63", "trapped_electrons'_Kohn–Sham_level_eV": {"r²SCAN": -1.64, "HSE06": -2.36, "DD-PBE0": -3.43, "HISS": -3.03, "HSE06, relaxed": -2.4}, "formation_energy_eV": {"r²SCAN": 4.17, "HSE06": 4.07, "DD-PBE0": 4.21, "HISS": 4.62, "HSE06, relaxed": 4.07}, "a_lower_form_one_hop_away": {"hop": "the vacancy moves", "barrier_in_r²SCAN_eV": 2.52, "formation_energy_eV": {"r²SCAN": 3.36, "HSE06": 3.14, "DD-PBE0": 3.24, "HISS": 3.56, "HSE06, relaxed": 3.15}}}], "level_(+2/0)_from_the_conduction_edge_eV": {"r²SCAN": 0.34, "HSE06": 0.16, "DD-PBE0": -0.3, "HISS": -0.09, "HSE06, relaxed": 0.13}, "that_level_with_the_lower_forms_one_hop_away_eV": {"r²SCAN": -0.06, "HSE06": -0.3, "DD-PBE0": -0.79, "HISS": -0.62, "HSE06, relaxed": -0.33}, "stable_charge_at_the_conduction_edge,_before_any_hop": {"r²SCAN": "+2", "HSE06": "+2", "DD-PBE0": "0", "HISS": "0", "HSE06, relaxed": "+2"}, "those_methods_agree_on_it": false, "levels_with_every_charge_at_the_chosen_site_eV": {"(+2/0)": {"r²SCAN": -0.74, "HSE06": -0.94, "DD-PBE0": -1.42, "HISS": -1.3, "HSE06, relaxed": -0.97}, "(+2/+1)": {"r²SCAN": -0.44, "HSE06": -0.5, "DD-PBE0": -0.95, "HISS": -0.76, "HSE06, relaxed": -0.54}, "(+1/0)": {"r²SCAN": -1.05, "HSE06": -1.37, "DD-PBE0": -1.89, "HISS": -1.84, "HSE06, relaxed": -1.4}}, "correlation_energy_U_there,_the_second_electron's_level_less_the_first's_eV": {"r²SCAN": -0.62, "HSE06": -0.87, "DD-PBE0": -0.94, "HISS": -1.08, "HSE06, relaxed": -0.87}, "notes": ["At charge +2, the film doesn't go back once the defect is undone, but in r²SCAN stays 0.34 eV over where it began.", "In r²SCAN, HSE06 and relaxed HSE06, the other charge is the stable one after that hop."], "note_on_the_runs": "A run of rough relaxations has up to four, with the time of all and the steps of the longest.", "run_times": ["rough r²SCAN relaxations of a search, in our DFT code, 7 runs (179 to 180 atoms): 34 to 725 s each on 8 vCPUs (AMD EPYC).", "rough r²SCAN relaxations of a search, in our DFT code, 46 runs (179 to 180 atoms): 133 to 2,558 s each on 4 vCPUs (AMD EPYC, Intel Xeon).", "relaxations with a learned potential, and not DFT (179 atoms): 7 s on one shared H100.", "r²SCAN relaxation and single point, in our DFT code, 6 runs (179 to 180 atoms): 211 to 702 s each on 8 vCPUs (AMD EPYC, Intel Xeon).", "single points in HSE06, DD-PBE0, HISS, with the search for lower states, in our DFT code, 5 runs (179 to 180 atoms): 38 to 139 s each on one H100.", "HSE06 relaxation and single point, in our DFT code, 5 runs (179 to 180 atoms): 22 to 72 s each on one H100.", "the molecule O₂ in each method, in our DFT code (2 atoms): 52 s on one H200.", "r²SCAN force constants by finite differences, in our DFT code (180 atoms): 413 s on 8 vCPUs (Intel Xeon).", "single points in r²SCAN, HSE06, DD-PBE0, HISS, with the search for lower states, in our DFT code (180 atoms): 133 s on one H100.", "single points in HSE06, with the search for lower states, in our DFT code (180 atoms): 40 s on one H100."]}